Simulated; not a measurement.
{"formula": "Ba3Mg2Ag4Zn2", "space_group": "P-3m1", "property": "orbital make-up of the electronic states", "method": {"name": "r²SCAN, with Löwdin's projections of the states", "program": "our DFT code", "known_error": "In our tests on 61 crystals, our DFT code and VASP agreed within 0.05 eV on a centre and 1 point on a share nine times in ten, but another choice of orbitals often changes a share by 10 to 60% of itself, and typically moves a centre by 0.1 eV, or by 0.3 for an early metal's d and 0.7 for a metal's p."}, "notes": ["Our DFT code projects the states on free atoms' orbitals, made orthogonal by Löwdin's method, and our own script averages over energy, so counts and shares are approximate.", "A shell's centre is the mean energy of the middle 80% of its filled states, over all its element's atoms, and its marks are the means around their 10% and 90% points. Its count includes its share of the bonds, so a formally empty shell has one too.", "In our tests against measurement (in arXiv:1505.05245 and arXiv:2007.11150), r²SCAN put the d states of Zn and Cd 1.6 to 3.2 eV too high.", "Energies are from the Fermi level, and states are counted down to −12 eV, or −17 for Ba 5p and Zn 3d. A shell may have gaps between its marks, so its centre is a mean and needn't be a level. Weight in a distant band can pull a mark far out, and the centre too.", "Densities of states are of both spins, and are converged to about 5%, except beside narrow peaks and in dips. Those at the Fermi level are averaged over about 0.1 eV, so beside a steep edge they take in its tail.", "The empty d shell of Ba is projected on for the shares, and not for the counts.", "The d shell of Ba is wide enough to take in part of the neighbours' states, so its weight at the Fermi level can be too high.", "These states are calculated without spin–orbit coupling, which would split Ba 5p."], "caution": "Some of these results are doubtful; see the notes after them.", "structure": {"cell": {"a": 4.686, "c": 16.965}, "sites": [["Ba", "1a", 0, 0, 0], ["Ba", "2c", 0, 0, 0.2704], ["Mg", "2d", "1/3", "2/3", 0.4424], ["Ag", "2d", "1/3", "2/3", 0.1347], ["Ag", "2d", "1/3", "2/3", 0.6045], ["Zn", "2d", "1/3", "2/3", 0.8647]], "relaxed_in": "r²SCAN", "starting_structure": "a calculated one from the Alexandria database"}, "values": {"filled_shells": {"Ba 5p": {"electrons_per_atom": 6.0, "centre_eV": -14.11, "lower_mark_eV": -14.2, "upper_mark_eV": -14.0}, "Ag 4d": {"electrons_per_atom": 9.9, "centre_eV": -5.14, "lower_mark_eV": -5.5, "upper_mark_eV": -4.8}, "Zn 3d": {"electrons_per_atom": 10.0, "centre_eV": -7.5, "lower_mark_eV": -7.6, "upper_mark_eV": -7.4}}, "states_at_the_fermi_level_per_eV_per_atom": 0.61, "mean_states_per_eV_per_atom_in_ranges_from_the_fermi_level": {"−1.5 to 0 eV": 0.39, "−0.3 to 0 eV": 0.57, "0 to 0.3 eV": 0.59, "0 to 1.5 eV": 0.8}, "shares_at_the_fermi_level_percent": {"Ba 5d": 45, "Ag 4d": 2, "the rest": 54}, "states_at_the_fermi_level_per_eV_per_atom_of_its_element": {"Ba 5d": 1.0, "Ag 4d": 0.028, "Zn 3d": 0.004}}, "ground_state": {"method": "r²SCAN", "program": "our DFT code", "energy_above_hull_meV_per_atom": 88, "magnetic_order": "none"}, "notes_on_the_results": {"notes": ["Within 1.5 eV of the Fermi level the density of states, per eV and atom and averaged over about 0.1 eV, is highest (1.09) at +1.05 eV. Within 1.5 eV of the Fermi level it is lowest (0.25) at −1.35 eV.", "The rest of the states lies in shells that aren't named, such as most elements' outer s, or in no orbital, as between the atoms. At the Fermi level it is so large that the named shells are a poor description. Most metals' empty p shells aren't projected on, so their neighbours' counts and shares take in part of that weight."]}, "run_times": {"this_property": ["Our DFT code, r²SCAN single point with density of states, 2 runs (11 atoms, 243 k-points, 1,024-point k-mesh for the density of states): 22 to 25 s each on 16 vCPUs (AMD EPYC).", "Of these, the runs added for the analysis of the shells (methods run: r²SCAN) used 6.7 vCPU-minutes.", "Of these, the runs added for the analysis of the Fermi level (methods run: r²SCAN) used 5.9 vCPU-minutes.", "A calculation may also rest on runs that weren't added for it."]}}